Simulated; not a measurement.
{"formula": "Tm2Ni2In", "space_group": "Cmmm", "property": "electric field gradients and quadrupole couplings", "method": {"name": "r²SCAN", "program": "our DFT code", "known_error": "In our tests on 74 crystals, 83 quadrupole couplings of various elements lay typically 10% from the measured ones, and within 25% four times in five, though small ones can be far off."}, "notes": ["The gradients are for atoms at rest. Vzz is the tensor's principal value of largest size. A coupling is the size of eQVzz/h, for the isotope's tabulated quadrupole moment Q (Stone, IAEA, INDC(NDS)-0833, 2021).", "Spin–orbit coupling is left out, which can move the gradients at and beside In. In our tests it moved some heavy elements' by next to nothing, and Bi's in Bi₂Se₃ by over half.", "The gradient at Ni is less sure than the known error says. In our repeats of gradients over 0.3 × 10²¹ V/m² that passed our other checks, our DFT code's and VASP's sizes differed by over a quarter at 17 of 48 sites of Ni and 12 of 44 of Ir, against 4% of all others.", "In our tests on five metals of lanthanides with 4f in the core, each relaxed in both codes, our DFT code's and VASP's gradients at atoms other than the lanthanide and Pt differed by up to a quarter, and small ones and their asymmetries by more.", "Any hyperfine field from the 4f moments of Tm is left out.", "The remaining notes are on the crystal's structure and ground state.", "Tm is calculated as trivalent, with its 4f electrons held in the core, so their moment and levels are left out. Its PAW file is pslibrary's, regenerated with an added f projector that was set by agreement with VASP."], "caution": "Some of these results are doubtful; see the notes after them.", "values": {"sites": {"Tm": {"Vzz_1e21_V_per_m2": null}, "Ni": {"Vzz_1e21_V_per_m2": 5.7, "asymmetry": 0.58, "isotope": "61Ni", "quadrupole_coupling_size_MHz": 22.3, "highest_NQR_line_MHz": 11.8}, "In": {"Vzz_1e21_V_per_m2": -13.9, "asymmetry": 0.23, "Vzz_axis": "along b (towards a neighbouring Ni)", "isotope": "115In", "quadrupole_coupling_size_MHz": 260, "highest_NQR_line_MHz": 43.1}}}, "structure": {"cell": {"a": 3.85, "b": 14.049, "c": 3.574}, "sites": [["Tm", "4i", 0, 0.1394, 0], ["Ni", "4j", 0, 0.3011, 0.5], ["In", "2c", 0.5, 0, 0.5]], "relaxed_in": "r²SCAN", "starting_structure": "a calculated one from the Materials Project"}, "ground_state": {"method": "r²SCAN", "program": "our DFT code", "energy_above_hull_meV_per_atom": 0, "magnetic_order_without_4f_moments": "none"}, "notes_on_the_results": {"notes": ["In 10²¹ V/m², Vzz comes out as −4.32 (asymmetry 0.01) at Tm. That isn't given as a value, since the 4f electrons are frozen as a round shell, which leaves out their own gradient.", "By Löwdin's projections, In's p orbital along the axis of Vzz holds 0.92 electrons, and the two across it 0.77 each on average. These counts move charge from anions to cations, so they compare only between sites with like neighbours, and to about 0.03 electron. In our tests an imbalance of under 0.2 electron followed the gradient poorly.", "At Ni, a coarser mesh of k-points may change the gradient by up to a quarter, or by 0.04 × 10²¹ V/m² where it is small.", "The remaining notes are on the crystal's structure and ground state.", "Learned potentials relaxed some other structures of this formula and put them higher, and DFT didn't calculate them, so one may still be lower."]}, "run_times": {"this_property": ["Our DFT code, r²SCAN single point with electric field gradients (5 atoms, 4,116 k-points): 20 s on 16 vCPUs (AMD EPYC).", "Our DFT code, r²SCAN single point with electric field gradients (5 atoms, 1,872 k-points): 25 s on 4 vCPUs (AMD EPYC).", "Our DFT code, r²SCAN single point (5 atoms, 896 k-points): 20 s on 4 vCPUs (AMD EPYC).", "Together these used 8.3 vCPU-minutes."]}}